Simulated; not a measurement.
{"material": "amorphous SiO₂/largely crystalline HfO₂ with an oxide layer of 50% Eu and 50% La", "family": "dipole layers between amorphous silica and largely crystalline hafnia", "design": {"dopant": "La", "codopant": "Eu", "share": 50}, "added_cations_1e14_per_cm2": {"Eu": 3.63, "La": 3.63}, "method": "Learned potentials made this structure. NEP89 quenched the two films, and PET-MAD relaxed them, and then, with every mass set to 25 u, melted the middle of the stack at 5000 K, held it at 3200 K for 4.5 ps, cooled it to 1400 K in 9 ps and then to 100 K, and relaxed it. r²SCAN in VASP at 420 eV (PAW, Γ point, dipole correction) then relaxed it for up to 12 steps, towards 0.12 eV/Å. Atoms tagged 0 stayed where the potentials put them, and those tagged 2 moved as one body. A threshold shift is the vacuum step of a blank, which is the same stack with a layer of HfO₂, less this stack's. The learned potential is poor for open 4f shells, so it melted Y in place of Eu, and only the DFT relaxation tells the two apart. There Eu is trivalent, with its 4f electrons held in the core, so their levels are left out of the gap. Our DFT code has no PAW file of Eu, Gd or Yb with 4f in the core, so VASP calculated these cells. The undoped ones are our DFT code's.", "check_against_measurements": "This method missed its check: for six elements, differences between mean shifts were 0.32 V off, where 0.25 was allowed and predicting no change gives 0.44. That supports a large change's direction, and not its size. The other quantities are unchecked. No measured shift was compared for Eu.", "limits": "There is no silicon channel, gate metal or fixed charge, and the layer was put at the interface by hand. The potentials have no explicit long-range electrostatics. PET-MAD's energies favour large dipoles more than r²SCAN's do, so it probably exaggerates differences between layers. The slab's free faces can set its gap. The melt's height is fixed by an assumed volume for each oxide, which the added thickness mostly repeats.", "note": "This is one small glass. Its step scatters from glass to glass by 0.6 to 1.2 V, depending on the layer, so only the mean of many is a prediction. A state's shares are of its weight inside VASP's PAW spheres, and another division would give other shares.", "zero_of_the_shifts": "The blank only adds HfO₂ to HfO₂, which should shift nothing, yet its vacuum step lies 0.26 ± 0.05 V from that of the stack with no layer, for an unknown cause. So the zero of these shifts is unsure by about that much, and those from the blank were mostly more negative than the measured ones.", "threshold_shift_of_all_cells_V": {"mean": -0.536, "standard_error": 0.068, "cells": 127, "mean_from_the_stack_with_no_layer": -0.275}, "r2SCAN": {"vacuum_step_hafnia_less_silica_eV": 0.041, "slab_gap_eV": 3.582, "highest_filled_state_shares": {"O": 0.91, "Si": 0.0, "Hf": 0.09, "La": 0.0, "Eu": 0.0}, "lowest_empty_state_shares": {"O": 0.51, "Si": 0.43, "Hf": 0.0, "La": 0.02, "Eu": 0.04}, "threshold_shift_V": -1.629, "largest_force_left_eV_per_angstrom": 0.4, "dopants": {"Eu": {"effective_coordination_number": 5.5, "oxygen_bond_angstrom": 2.312, "share_of_its_oxygens_on_Si": 0.71, "share_of_its_oxygens_on_Hf": 0.33}, "La": {"effective_coordination_number": 5.29, "oxygen_bond_angstrom": 2.416, "share_of_its_oxygens_on_Si": 0.42, "share_of_its_oxygens_on_Hf": 0.58}}, "Si_O_Si_bridges": 41, "oxygens_on_one_Si": 14, "O_O_bonds": 0}, "structure_from_the_learned_potentials": {"cell_angstrom": [10.5, 10.5, 29.0], "elements": "O Si O O Si O O O O O O O Si Si O O Si Si O O Si O O O O O O Si Si O Si Si O Si Si Si O Si O O O Si Si O O O O O Si Si O O Si Si O O O O O O Si O O O O Si O O O O Si O O O O Hf O O Hf O O O O O O O Hf O O O O O O Hf O O O O Hf O O O Hf Hf O O Hf Hf O O O O O O O O Hf O Hf O Hf Hf O Hf O Hf O Hf O Hf Hf O Hf O O Hf O Hf Hf O O Hf O Hf La O O O O La Eu Eu Eu La Eu O O O O O O O La O", "tags": "11101010001001110000010010011111101100010101111100010010000101001011001012222211221111222121212211221211112221111112122212222121211121212221121111111111111111111111", "positions_angstrom": [[2.106, 6.555, 9.164], [3.102, 9.58, 11.951], [0.206, 1.373, 9.61], [10.174, 3.996, 5.175], [9.758, 4.187, 14.779], [6.128, 1.006, 5.652], [5.86, 1.441, 10.258], [4.032, 7.667, 8.276], [0.287, 7.834, 7.49], [8.171, 8.088, 7.84], [5.976, 9.552, 18.397], [9.475, 1.37, 5.566], [5.433, 10.312, 6.547], [2.854, 5.037, 9.271], [9.703, 9.211, 9.796], [9.071, 0.542, 11.594], [9.619, 8.668, 8.24], [2.504, 10.096, 6.808], [2.319, 4.42, 5.553], [2.261, 8.677, 6.006], [0.765, 8.012, 5.946], [7.077, 7.103, 9.945], [1.303, 0.606, 6.436], [10.314, 9.224, 5.335], [7.606, 7.774, 12.642], [5.412, 8.695, 6.229], [7.575, 3.194, 5.476], [3.717, 5.848, 14.683], [5.61, 0.418, 11.495], [4.002, 5.33, 10.384], [6.668, 7.784, 11.339], [9.399, 0.388, 10.039], [10.084, 3.959, 9.777], [4.936, 7.294, 6.972], [4.494, 5.499, 11.94], [0.65, 2.798, 10.24], [6.409, 2.52, 7.779], [6.594, 1.3, 8.84], [6.242, 6.45, 7.419], [2.02, 3.756, 10.024], [8.523, 5.543, 8.398], [1.124, 1.065, 12.96], [10.264, 0.127, 6.22], [8.14, 1.019, 9.215], [0.89, 2.332, 11.819], [6.174, 0.96, 12.911], [5.42, 6.854, 11.913], [6.105, 9.336, 11.218], [9.132, 2.937, 5.883], [0.816, 5.0, 5.807], [6.099, 10.469, 8.03], [2.96, 8.528, 10.693], [6.217, 2.586, 6.154], [9.75, 4.507, 8.272], [3.099, 7.064, 15.496], [9.269, 3.171, 7.487], [0.504, 5.069, 7.405], [4.152, 6.164, 6.095], [0.719, 6.55, 5.242], [3.989, 0.352, 11.496], [3.755, 4.588, 6.326], [3.251, 5.972, 12.996], [2.544, 9.824, 8.4], [3.454, 4.271, 7.89], [1.62, 10.19, 12.23], [7.463, 6.754, 8.412], [4.739, 4.017, 12.507], [8.641, 3.017, 14.474], [3.888, 0.28, 6.406], [4.923, 3.544, 5.827], [2.781, 8.178, 9.128], [9.679, 10.195, 7.682], [0.436, 4.351, 13.682], [2.651, 2.48, 21.805], [10.425, 2.471, 22.0], [4.055, 7.721, 22.295], [2.683, 0.723, 23.756], [7.935, 0.723, 23.757], [4.831, 0.719, 17.856], [3.805, 0.7, 19.999], [10.419, 5.968, 22.004], [7.929, 4.222, 23.771], [1.022, 2.538, 18.2], [3.813, 4.161, 20.178], [5.665, 8.18, 16.237], [3.734, 9.007, 13.326], [9.302, 4.218, 22.296], [2.679, 4.22, 23.766], [0.244, 0.716, 23.815], [9.132, 4.227, 20.133], [2.642, 5.966, 21.808], [8.998, 9.809, 17.766], [7.892, 5.966, 21.81], [7.907, 5.983, 19.722], [7.902, 2.482, 21.81], [10.426, 9.466, 21.996], [6.47, 6.782, 18.57], [3.545, 7.754, 19.982], [1.393, 2.471, 23.388], [7.932, 7.719, 23.761], [3.458, 9.46, 17.891], [5.49, 7.726, 23.825], [5.078, 3.956, 18.495], [10.311, 0.718, 18.447], [3.582, 2.569, 18.049], [0.058, 3.955, 16.228], [4.055, 4.222, 22.295], [6.644, 2.474, 23.392], [5.172, 9.47, 22.004], [6.028, 2.015, 18.882], [9.048, 0.909, 20.153], [1.321, 4.233, 19.897], [9.169, 7.516, 19.966], [0.41, 8.085, 16.096], [3.99, 5.818, 18.181], [0.24, 7.719, 23.82], [7.303, 9.553, 16.754], [5.495, 0.722, 23.818], [9.307, 7.717, 22.292], [5.488, 4.222, 23.824], [9.992, 7.767, 17.936], [4.061, 0.724, 22.292], [2.68, 7.719, 23.763], [6.639, 5.971, 23.396], [5.176, 2.475, 22.003], [7.828, 2.477, 19.688], [5.168, 5.974, 22.009], [2.45, 9.62, 19.726], [2.649, 9.469, 21.807], [2.542, 5.847, 19.63], [10.36, 4.246, 18.366], [1.258, 0.776, 19.949], [1.392, 9.466, 23.388], [0.787, 9.094, 18.784], [7.901, 9.469, 21.808], [2.391, 2.469, 19.737], [0.238, 4.218, 23.822], [9.312, 0.718, 22.29], [6.642, 9.471, 23.39], [9.037, 2.515, 18.118], [6.65, 4.308, 19.654], [1.388, 5.966, 23.392], [0.947, 6.239, 18.433], [4.855, 7.824, 18.103], [5.219, 2.435, 14.8], [6.306, 0.801, 16.387], [0.972, 0.502, 16.703], [8.355, 7.74, 16.458], [3.78, 1.045, 16.019], [9.442, 7.89, 14.385], [8.396, 1.003, 13.578], [1.909, 2.372, 16.195], [2.305, 3.85, 12.9], [2.304, 9.332, 15.745], [5.681, 8.256, 14.023], [8.94, 5.627, 14.812], [7.708, 9.607, 14.692], [2.285, 1.832, 13.838], [3.275, 4.27, 14.983], [8.915, 5.685, 17.957], [10.49, 0.587, 13.968], [5.78, 3.858, 16.622], [7.125, 5.726, 16.251], [5.348, 6.063, 14.579]]}, "structure_after_r2SCAN": {"cell_angstrom": [10.5, 10.5, 29.0], "elements": "O Si O O Si O O O O O O O Si Si O O Si Si O O Si O O O O O O Si Si O Si Si O Si Si Si O Si O O O Si Si O O O O O Si Si O O Si Si O O O O O O Si O O O O Si O O O O Si O O O O Hf O O Hf O O O O O O O Hf O O O O O O Hf O O O O Hf O O O Hf Hf O O Hf Hf O O O O O O O O Hf O Hf O Hf Hf O Hf O Hf O Hf O Hf Hf O Hf O O Hf O Hf Hf O O Hf O Hf La O O O O La Eu Eu Eu La Eu O O O O O O O La O", "tags": "11101010001001110000010010011111101100010101111100010010000101001011001012222211221111222121212211221211112221111112122212222121211121212221121111111111111111111111", "positions_angstrom": [[2.095, 6.538, 9.114], [2.958, 9.702, 11.8], [0.202, 1.379, 9.528], [10.174, 3.996, 5.175], [9.674, 4.484, 14.625], [6.128, 1.006, 5.652], [5.87, 1.566, 10.235], [4.032, 7.667, 8.276], [0.287, 7.834, 7.49], [8.171, 8.088, 7.84], [5.908, 9.884, 18.252], [9.475, 1.37, 5.566], [5.433, 10.312, 6.547], [2.833, 5.026, 9.254], [9.712, 9.217, 9.791], [9.029, 0.607, 11.523], [9.619, 8.668, 8.24], [2.504, 10.096, 6.808], [2.319, 4.42, 5.553], [2.261, 8.677, 6.006], [0.765, 8.012, 5.946], [7.094, 7.125, 9.928], [1.303, 0.606, 6.436], [10.314, 9.224, 5.335], [7.544, 7.968, 12.554], [5.412, 8.695, 6.229], [7.575, 3.194, 5.476], [3.635, 6.085, 14.547], [5.488, 0.468, 11.372], [3.961, 5.299, 10.377], [6.622, 7.894, 11.257], [9.401, 0.398, 9.99], [10.037, 3.978, 9.775], [4.936, 7.294, 6.972], [4.503, 5.609, 11.902], [0.587, 2.801, 10.192], [6.409, 2.52, 7.779], [6.594, 1.3, 8.84], [6.242, 6.45, 7.419], [1.966, 3.748, 9.97], [8.523, 5.543, 8.398], [0.97, 1.133, 12.874], [10.264, 0.127, 6.22], [8.141, 1.004, 9.154], [0.683, 2.404, 11.773], [5.961, 0.922, 12.847], [5.36, 6.984, 11.777], [6.029, 9.422, 11.026], [9.132, 2.937, 5.883], [0.816, 5.0, 5.807], [6.099, 10.469, 8.03], [2.805, 8.519, 10.667], [6.217, 2.586, 6.154], [9.75, 4.507, 8.272], [2.997, 7.322, 15.301], [9.269, 3.171, 7.487], [0.504, 5.069, 7.405], [4.152, 6.164, 6.095], [0.719, 6.55, 5.242], [3.877, 0.39, 11.184], [3.755, 4.588, 6.326], [3.21, 6.108, 12.851], [2.544, 9.824, 8.4], [3.454, 4.271, 7.89], [1.498, 10.344, 12.044], [7.463, 6.754, 8.412], [4.846, 4.166, 12.516], [8.593, 3.274, 14.335], [3.888, 0.28, 6.406], [4.923, 3.544, 5.827], [2.75, 8.165, 9.102], [9.679, 10.195, 7.682], [0.351, 4.586, 13.51], [2.562, 2.832, 21.564], [10.336, 2.824, 21.759], [3.966, 8.073, 22.054], [2.594, 1.075, 23.515], [7.845, 1.076, 23.516], [4.783, 1.039, 17.693], [3.725, 1.052, 19.771], [10.33, 6.32, 21.764], [7.84, 4.575, 23.53], [0.917, 2.876, 18.042], [3.742, 4.503, 19.96], [5.606, 8.441, 16.129], [3.599, 9.246, 13.198], [9.212, 4.571, 22.055], [2.59, 4.572, 23.525], [0.155, 1.069, 23.574], [9.074, 4.563, 19.919], [2.553, 6.318, 21.567], [8.951, 10.155, 17.571], [7.803, 6.318, 21.569], [7.86, 6.333, 19.516], [7.812, 2.834, 21.569], [10.336, 9.819, 21.756], [6.431, 7.185, 18.441], [3.481, 8.095, 19.781], [1.303, 2.823, 23.147], [7.842, 8.072, 23.52], [3.417, 9.784, 17.705], [5.401, 8.078, 23.584], [5.001, 4.269, 18.309], [10.237, 1.068, 18.262], [3.504, 2.909, 17.853], [-0.014, 4.307, 16.063], [3.966, 4.575, 22.054], [6.554, 2.826, 23.152], [5.082, 9.823, 21.763], [5.944, 2.365, 18.706], [8.976, 1.27, 19.927], [1.27, 4.586, 19.67], [9.121, 7.859, 19.762], [0.358, 8.394, 15.933], [3.954, 6.157, 17.994], [0.151, 8.072, 23.579], [7.235, 9.833, 16.657], [5.406, 1.075, 23.577], [9.218, 8.07, 22.052], [5.398, 4.575, 23.583], [9.95, 8.095, 17.76], [3.971, 1.077, 22.051], [2.59, 8.071, 23.522], [6.55, 6.324, 23.155], [5.087, 2.827, 21.762], [7.763, 2.838, 19.461], [5.079, 6.326, 21.768], [2.379, 9.968, 19.511], [2.56, 9.822, 21.566], [2.478, 6.183, 19.416], [10.292, 4.596, 18.176], [1.199, 1.109, 19.734], [1.302, 9.819, 23.147], [0.735, 9.407, 18.596], [7.812, 9.822, 21.567], [2.308, 2.806, 19.527], [0.148, 4.57, 23.581], [9.222, 1.071, 22.049], [6.552, 9.823, 23.149], [8.957, 2.863, 17.897], [6.619, 4.671, 19.356], [1.298, 6.319, 23.151], [0.896, 6.579, 18.228], [4.787, 8.151, 17.989], [5.238, 2.766, 14.698], [6.31, 1.098, 16.254], [0.943, 0.808, 16.573], [8.312, 8.065, 16.338], [3.791, 1.363, 15.86], [9.39, 8.222, 14.24], [8.263, 1.219, 13.493], [1.877, 2.734, 16.046], [2.196, 3.988, 12.723], [2.219, 9.643, 15.589], [5.609, 8.577, 13.921], [8.862, 5.914, 14.642], [7.599, 9.831, 14.579], [2.111, 1.932, 13.732], [3.204, 4.495, 14.839], [8.865, 6.032, 17.77], [10.369, 0.542, 13.87], [5.731, 4.19, 16.453], [7.048, 6.086, 16.117], [5.264, 6.306, 14.436]]}, "run_times": ["melt and quench of 2 cells with the learned potential PET-MAD, 64 runs (164 atoms): 2,066 to 4,894 s each on 4 vCPUs (AMD EPYC, Intel Xeon).", "r²SCAN relaxation in VASP, 127 runs (164 atoms): 2,316 to 6,812 s each on 16 vCPUs (AMD EPYC, Intel Xeon).", "HSE06 single point in VASP, 4 runs (164 atoms): 1,960 to 2,099 s each on 16 vCPUs (AMD EPYC)."]}